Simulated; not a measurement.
{"series": "added N (1 for each (1×1) cell), on bare bcc (110) faces of the class: metal", "what_changes": "the material, and with it the slab's cell and thickness", "about": "These values are gathered from the members' own records, and the series may have further members that aren't given here. A pair of members is compared in the methods that have both. The methods disagree on it if two put it in opposite orders, each by more than any stated margin, and it's otherwise too close to tell if one is within that margin. Signs are counted likewise. A percentage is null where the mean size is within the margin. Agreement between methods doesn't show that they're right.", "quantities": [{"quantity": "the mean energy of 1/2 N₂(g) → N(surface), in eV", "methods_and_checks": ["r²SCAN+rVV10, on the lowest structures that a search on learned potentials and DFT's relaxations found. A mean or a change counts from the starting surface. RPBE and rev-vdW-DF2 are single points on the r²SCAN+rVV10 structures and lattice, and of those only rev-vdW-DF2 has dispersion. The cell keeps the untreated lattice, so a modified layer can be strained. Energies have no zero-point, thermal or spin–orbit terms, and none is a barrier. Against measurements, r²SCAN+rVV10 overbound atoms on metals by a mean 12% of their bonds (28% for halogens), where RPBE erred by 5%, and its shifts of levels were off by 38%. Both missed our marks."], "members": [{"member": "bare Mo(110), at 14.3 per nm²", "note": "Back bonds broken in the cell: 8. Added atoms that lie beneath a neighbour: 5. Atoms other than H, N, O, S and halogens that lie over 1.2 Å from the starting places that they best match: 2 Mo (up to 4.7 Å; 1 lifted by over 1.5 Å, and at most 2.3). New bonds among the surface's own atoms: 2 Mo–Mo.", "r²SCAN+rVV10": -1.45, "RPBE": -0.88, "rev-vdW-DF2": -1.37}, {"member": "bare Nb(110), at 13.0 per nm²", "note": "Back bonds broken in the cell: 4. Added atoms that lie beneath a neighbour: 6. New bonds among the surface's own atoms: 2 Nb–Nb.", "r²SCAN+rVV10": -2.88, "RPBE": -2.06, "rev-vdW-DF2": -2.62}, {"member": "bare W(110), at 14.2 per nm²", "note": "Back bonds broken in the cell: 7. Added atoms that lie beneath a neighbour: 4. Atoms other than H, N, O, S and halogens that lie over 1.2 Å from the starting places that they best match: 2 W (up to 4.4 Å; 1 lifted by over 1.5 Å, and at most 2.2). New bonds among the surface's own atoms: 3 W–W.", "r²SCAN+rVV10": -1.51, "RPBE": -0.92, "rev-vdW-DF2": -1.42}], "agreement": {"margin": 0.03, "all methods": {"on_each_member's_sign": {"agree": 3, "disagree": 0}, "on_each_pair's_order": {"agree": 3, "disagree": 0}}, "RPBE against r²SCAN+rVV10": {"on_each_member's_sign": {"agree": 3, "disagree": 0}, "on_each_pair's_order": {"agree": 3, "disagree": 0}, "mean_difference": 0.66, "mean_absolute_difference_as_percent_of_the_mean_size": 33.9, "mean_absolute_difference_in_changes_between_members_as_percent_of_their_mean_size": 17.5}, "rev-vdW-DF2 against r²SCAN+rVV10": {"on_each_member's_sign": {"agree": 3, "disagree": 0}, "on_each_pair's_order": {"agree": 3, "disagree": 0}, "mean_difference": 0.143, "mean_absolute_difference_as_percent_of_the_mean_size": 7.4, "mean_absolute_difference_in_changes_between_members_as_percent_of_their_mean_size": 12.6}}}, {"quantity": "the change of the work function, in eV", "methods_and_checks": ["r²SCAN+rVV10, on the lowest structures that a search on learned potentials and DFT's relaxations found. A mean or a change counts from the starting surface. RPBE and rev-vdW-DF2 are single points on the r²SCAN+rVV10 structures and lattice, and of those only rev-vdW-DF2 has dispersion. The cell keeps the untreated lattice, so a modified layer can be strained. Energies have no zero-point, thermal or spin–orbit terms, and none is a barrier. Against measurements, r²SCAN+rVV10 overbound atoms on metals by a mean 12% of their bonds (28% for halogens), where RPBE erred by 5%, and its shifts of levels were off by 38%. Both missed our marks. A rebuilt layer's shift of levels depends on the structure that its search ended in, which all the methods share. In 76 such layers a second search moved it by a mean 22% (0.24 eV) in r²SCAN+rVV10, and by up to 2 eV, with a change of sign. It moved 78 plain overlayers' shifts by a mean 4%, and seven of those by 0.05 to 0.5 eV."], "members": [{"member": "bare Mo(110), at 14.3 per nm²", "r²SCAN+rVV10": 0.14, "RPBE": 0.2, "rev-vdW-DF2": 0.23}, {"member": "bare Nb(110), at 13.0 per nm²", "r²SCAN+rVV10": -0.52, "RPBE": -0.47, "rev-vdW-DF2": -0.37}, {"member": "bare W(110), at 14.2 per nm²", "r²SCAN+rVV10": -0.08, "RPBE": -0.03, "rev-vdW-DF2": 0.04}], "agreement": {"margin": 0.03, "all methods": {"on_each_member's_sign": {"agree": 2, "disagree": 1}, "on_each_pair's_order": {"agree": 3, "disagree": 0}}, "RPBE against r²SCAN+rVV10": {"on_each_member's_sign": {"agree": 2, "disagree": 0, "too_close_to_tell": 1}, "on_each_pair's_order": {"agree": 3, "disagree": 0}, "mean_difference": 0.0533, "mean_absolute_difference_as_percent_of_the_mean_size": 21.6, "mean_absolute_difference_in_changes_between_members_as_percent_of_their_mean_size": 1.5}, "rev-vdW-DF2 against r²SCAN+rVV10": {"on_each_member's_sign": {"agree": 2, "disagree": 1}, "on_each_pair's_order": {"agree": 3, "disagree": 0}, "mean_difference": 0.12, "mean_absolute_difference_as_percent_of_the_mean_size": 48.6, "mean_absolute_difference_in_changes_between_members_as_percent_of_their_mean_size": 9.1}}}]}